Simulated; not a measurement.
{"formula": "Ba5H4S2", "space_group": "R-3m", "property": "band gap", "method": {"name": "HSE06, without phonons or spin–orbit coupling", "program": "dft", "known_error": "In our tests HSE06 and r²SCAN disagreed on which magnets are half-metals, as on Co₂MnSi and Co₂FeSi, and we have no test of one spin's gap against measurement."}, "notes": ["HSE06 exaggerates a metal's splitting of the spins, and can make a half-metal of one that really has no such gap, or no moments.", "The calculation keeps the crystal's symmetry, so it could miss a gap that needs orbitals or charges to order, or atoms to pair.", "The remaining notes are on the crystal's structure and ground state.", "r²SCAN+rVV10 can give a metal moments that are too large, or that the real one lacks, and can choose the wrong order."], "caution": "The crystal's structure or ground state is in some doubt; see the notes after the results.", "values": {"band_gap_eV": 0.0, "gap_of_one_spin_eV": 3.23}, "structure": {"cell": {"a": 4.517, "c": 52.537}, "sites": [["Ba", "3a", 0, 0, 0], ["Ba", "6c", 0, 0, 0.1375], ["Ba", "6c", 0, 0, 0.2634], ["H", "6c", 0, 0, 0.0878], ["H", "6c", 0, 0, 0.1919], ["S", "6c", 0, 0, 0.3684]], "relaxed_in": "r²SCAN+rVV10", "starting_structure": "a calculated one from the Alexandria database"}, "ground_state": {"method": "r²SCAN+rVV10", "program": "dft", "energy_above_hull_meV_per_atom": 56, "band_gap_eV": 0.0, "magnetic_order": "ferromagnetic", "kind_of_order_is_decided_in_this_method": false}, "notes_on_the_results": {"notes": ["It is a half-metal in HSE06: the minority spin has a gap of 3.23 eV, with the Fermi level about 2.7 eV above the gap's lower edge.", "In r²SCAN+rVV10 it is a half-metal too.", "The remaining notes are on the crystal's structure and ground state.", "The magnetic order is undecided, since a rougher run with opposed spins, which are slight within the atomic spheres, ended near or below parallel spins and wasn't followed up."]}, "run_times": {"this_property": ["HSE06 single point with band energies (11 atoms, 64 k-points, bands at 4 k-points, spin-polarised): 63 s on 16 vCPUs (Intel Xeon)."]}}